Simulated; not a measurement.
{"formula": "Ag5Bi2O6", "space_group": "P-31m", "property": "orbital make-up of the electronic states", "method": {"name": "r²SCAN, with Löwdin's projections of the states", "program": "our DFT code", "known_error": "In our tests on 61 crystals, our DFT code and VASP agreed within 0.05 eV on a centre and 1 point on a share nine times in ten, but another choice of orbitals often changes a share by 10 to 60% of itself, and typically moves a centre by 0.1 eV, or by 0.3 for an early metal's d and 0.7 for a metal's p."}, "notes": ["Our DFT code projects the states on free atoms' orbitals, made orthogonal by Löwdin's method, and our own script averages over energy, so counts and shares are approximate.", "A shell's centre is the mean energy of the middle 80% of its filled states, over all its element's atoms, and its marks are the means around their 10% and 90% points. Its count includes its share of the bonds, so a formally empty shell has one too.", "What a shell has below the lowest energy that is counted, as in the 2s bands of N, O and F, is left out, so its count can be short.", "Energies are from the Fermi level, and states are counted down to −12 eV, or −17 for Bi 6s. A shell may have gaps between its marks, so its centre is a mean and needn't be a level. Weight in a distant band can pull a mark far out, and the centre too.", "Densities of states are of both spins, and are converged to about 5%, except beside narrow peaks and in dips. Those at the Fermi level are averaged over about 0.1 eV, so beside a steep edge they take in its tail.", "The rest of the states lies in shells that aren't named, such as most elements' outer s, or in no orbital, as between the atoms. Most metals' empty p shells aren't projected on, so their neighbours' counts and shares take in part of that weight.", "These states are calculated without spin–orbit coupling, which would split Bi 6p.", "The remaining notes are on the crystal's structure and ground state.", "Without a U, r²SCAN can turn an insulating oxide or halide with moments into a metal.", "r²SCAN can give a metal moments that are too large, or that the real one lacks, and can choose the wrong order."], "caution": "The crystal's structure or ground state is in some doubt; see the notes after the results.", "structure": {"cell": {"a": 6.085, "c": 6.436}, "sites": [["Ag", "2e", 0, 0, 0.2338], ["Ag", "3f", 0.5, 0, 0], ["Bi", "2d", "1/3", "2/3", 0.5], ["O", "6k", 0.3738, 0, 0.302]], "relaxed_in": "r²SCAN", "starting_structure": "a calculated one, made by putting other elements into a structure from the Materials Project or the Crystallography Open Database and relaxing it with the learned potential PET-OMat"}, "values": {"filled_shells": {"Ag 4d": {"electrons_per_atom": 9.8, "centre_eV": -3.46, "lower_mark_eV": -5.1, "upper_mark_eV": -1.8}, "Bi 6s": {"electrons_per_atom": 1.7, "centre_eV": -8.99, "lower_mark_eV": -10.7, "upper_mark_eV": -0.9}, "Bi 6p": {"electrons_per_atom": 1.2, "centre_eV": -4.94, "lower_mark_eV": -6.3, "upper_mark_eV": -2.3}, "O 2p": {"electrons_per_atom": 5.0, "centre_eV": -3.77, "lower_mark_eV": -6.3, "upper_mark_eV": -1.2}}, "states_at_the_fermi_level_per_eV_per_atom": 0.32, "mean_states_per_eV_per_atom_in_ranges_from_the_fermi_level": {"−1.5 to 0 eV": 0.43, "−0.3 to 0 eV": 0.36, "0 to 0.3 eV": 0.23, "0 to 1.5 eV": 0.073}, "shares_at_the_fermi_level_percent": {"O 2p": 66, "Bi 6s": 20, "Ag 4d": 8, "the rest": 5}, "states_at_the_fermi_level_per_eV_per_atom_of_its_element": {"Ag 4d": 0.071, "Bi 6s": 0.41, "Bi 6p": 0.008, "O 2p": 0.46}}, "ground_state": {"method": "r²SCAN", "program": "our DFT code", "energy_above_hull_meV_per_atom": 19, "magnetic_order": "ferromagnetic", "kind_of_order_is_decided_in_this_method": false}, "notes_on_the_results": {"notes": ["Within 1.5 eV of the Fermi level the density of states, per eV and atom and averaged over about 0.1 eV, is highest (0.99) at −1.35 eV. Unaveraged, it is under 0.002, as in a gap or a very light band, from about +0.53 to +1.08 eV.", "The remaining notes are on the crystal's structure and ground state.", "The magnetic order is undecided, since the lowest states are too close to rank with confidence."]}, "run_times": {"this_property": ["Our DFT code, r²SCAN single point with density of states (13 atoms, 294 k-points, 1,690-point k-mesh for the density of states, spin-polarised): 61 s on 16 vCPUs (AMD EPYC)."]}}